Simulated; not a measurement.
{"formula": "Hg6Si2O7", "space_group": "C2/m", "property": "elastic stiffness", "method": {"name": "r²SCAN, from the stresses under strains of about 1% with the atoms relaxed, at 0 K", "program": "dft", "known_error": "In our tests of r²SCAN on semiconductors and insulators without moments, the bulk modulus was typically 6% from the measured one (167 crystals), and the shear modulus 4%, mostly too high (57)."}, "notes": ["The constants are the independent ones, in Voigt's notation, with x along a and y in the plane of a and b.", "The first three moduli are a polycrystal's, as Hill's means of Reuss's and Voigt's bounds, and they give the sound speeds and the Debye temperature. The hydrostatic bulk modulus is a single crystal's, in the limit of zero pressure. The minimum conductivity is Cahill's estimate of what vibrations alone would carry in the same solid fully disordered, at high temperature, and isn't the crystal's.", "An elastically stable crystal can still have unstable vibrations.", "The values leave out spin–orbit coupling.", "The remaining notes are on the crystal's structure and ground state.", "The gap in r²SCAN is typically 20 to 30% too narrow, by our tests."], "caution": "Some of these results are doubtful; see the notes after them.", "values": {"bulk_modulus_GPa": 68.5, "shear_modulus_GPa": 24.1, "young_modulus_GPa": 64.8, "poisson_ratio": 0.34, "elastically_stable": true, "elastic_constants_GPa": {"C11": 325, "C12": 57.1, "C13": 82.9, "C22": 53.1, "C23": 45.6, "C33": 68.1, "C44": 17.8, "C55": 43.7, "C66": 21.8, "C15": 76.2, "C25": 8.9, "C35": 25.3, "C46": 5.9}, "density_g_per_cm3": 8.9, "hydrostatic_bulk_modulus_GPa": 46.1, "bulk_modulus_bounds_GPa": [46.1, 90.8], "shear_modulus_bounds_GPa": [14.2, 34.0], "universal_anisotropy_index": 7.9, "bulk_over_shear_modulus": 2.84, "young_moduli_along_x_y_z_GPa": [157, 19.8, 21.3], "linear_compressibilities_along_x_y_z_per_TPa": [0.83, 11.3, 9.57], "longitudinal_sound_speed_km_per_s": 3.36, "transverse_sound_speed_km_per_s": 1.65, "mean_sound_speed_km_per_s": 1.85, "debye_temperature_K": 214, "minimum_lattice_thermal_conductivity_W_per_m_K": 0.56}, "measured": ["Measured: density 9.13 g/cm³ (edgarbaileyite, X-ray density).", "Measured: density 9.4 g/cm³ (edgarbaileyite, directly measured)."], "structure": {"cell": {"a": 11.818, "b": 7.634, "c": 6.1, "beta": 111.57}, "sites": [["Hg", "4i", 0.3853, 0, 0.9528], ["Hg", "8j", 0.116, 0.26, 0.5831], ["Si", "4i", 0.1474, 0, 0.1031], ["O", "2a", 0, 0, 0], ["O", "4i", 0.1944, 0, 0.8805], ["O", "8j", 0.1937, 0.1766, 0.262]], "relaxed_in": "r²SCAN", "starting_structure": "a measured one from the Crystallography Open Database"}, "ground_state": {"method": "r²SCAN", "program": "dft", "energy_above_hull_meV_per_atom": 0, "magnetic_order": "none"}, "notes_on_the_results": {"notes": ["The crystal is so anisotropic that its polycrystal's moduli are only a rough guide."]}, "run_times": {"this_property": ["r²SCAN relaxation in a fixed cell for the elastic constants, 6 runs (15 atoms, 75 k-points): from 12 s (1 step) to 67 s (7 steps) on 4 vCPUs, summing to 3.3 min.", "r²SCAN relaxation in a fixed cell for the elastic constants, 3 runs (15 atoms, 75 k-points): from 14 s to 26 s (both of those: 5 steps) on 16 vCPUs (AMD EPYC), summing to 64 s.", "Together these used 30 vCPU-minutes."]}}